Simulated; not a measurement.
{"property": "adsorption energy", "adsorbate": "SiMe3(NHSiMe3)", "adsorbate_name": "hexamethyldisilazane", "adsorbate_formula": "C6H19NSi2", "surface": "bare monoclinic HfO₂(001)", "series": ["Adsorption of trimethylsilyl compounds, Me3SiX, on bare monoclinic HfO₂(001), changing the group X", "Adsorption of SiMe3(NHSiMe3) on monoclinic HfO₂(001), changing how the surface is ended"], "definition": "The energy of the slab with one adsorbate, less those of the relaxed clean slab and the free adsorbate, so that a negative one means binding. It has no zero-point, thermal or spin–orbit term.", "method": "Plane-wave PAW DFT, with a dipole correction and Gaussian smearing of 0.01 eV, extrapolated to none. r²SCAN+rVV10 relaxed the slabs at a cutoff of 570 eV with the Γ point. rev-vdW-DF2, RPBE-D3, HSE06-D3 and ωB97M-V are self-consistent single points on those structures, at 510 eV (570 for ωB97M-V). D3 is the dftd3 library's, with zero damping for RPBE and Becke–Johnson damping for HSE06. The free adsorbate is in a box, at Γ, relaxed from a conformer that the learned potential OrbMol chose. The DFT code's cutoffs are the middle of a smooth edge, and its single points have its search for lower electronic states. The slab's runs have no spin, and that with the adsorbate was tested for a magnetic state.", "slab": "The slab was cut from the bulk crystal, with 4 trilayers, of which the lowest is held. Its back is bare and relaxed. Its cell has 64 O and 32 Hf, and one adsorbate on one side, which is 0.95 per nm².", "search": "The learned potential PET-MAD with D3 and another learned potential proposed poses from 240 starts and 48 further moves. DFT took a few steps in 10 trials, and went on to relax 5. The search was for the whole molecule, and didn't look for its reactions, whose products may lie much lower. Starts were put in contact, so a barrier may lie between the gas and a structure here.", "known_errors": "Against 25 measured energies of small molecules on bare MgO, TiO₂ and ZnO, r²SCAN+rVV10 passed our check. It missed them by 0.12 eV on average (20% of their mean), always binding too strongly, and changes between like cases by 0.08 eV (23%). The other methods' errors in the energies were 9% in rev-vdW-DF2, 17% in RPBE-D3, 24% in HSE06-D3 and 19% in ωB97M-V. None of those adsorbates had Si, so this case counts as unchecked. In 76 adsorptions of molecules on silicon and, less often, its oxide and nitride, mostly weak ones, the mean differences from our values corrected to CCSD(T) were 8% (0.05 eV) for r²SCAN+rVV10, 10% for rev-vdW-DF2, 12% for ωB97M-V, 15% for RPBE-D3 and 17% for HSE06-D3. In 70 random cases, two searches that were at least as thorough as this one differed by over 0.05 eV in five (by up to 1.2 eV, or about 50%), and in a sixth only one of them found a minimum with the molecule whole. So a lower structure is missed in a few per cent or more. In 25 cases, 1.3 to 2 times the area moved the energy by 0.02 eV on average (1%), and 0.19 at most. In 27 cases on nine crystalline faces, a slab half as thick again moved it by 0.01 eV on average (1%) and 0.08 at most, but on rutile TiO₂(110) the thickness moved it by up to 0.3 eV (12%).", "notes": ["The energies here count from a higher, metastable form."], "adsorption_energy_eV": {"r²SCAN+rVV10": -1.58, "rev-vdW-DF2": -1.16, "RPBE-D3": -1.17, "HSE06-D3": -1.82, "ωB97M-V": -1.56}, "agreement": "The 5 functionals agree on the sign. They span 0.66 eV, or 42% of r²SCAN+rVV10's value.", "lower_product_from_another_start": {"about": "So in r²SCAN+rVV10 the whole adsorbate is at best metastable. The barrier to this wasn't calculated and may be high, and other products may lie lower.", "binding": "It is split into C3H10NSi (bonded to the surface's Hf) and C3H9Si (bonded to the surface's O). Within the adsorbate 1 Si–N bond opened. Within the slab 1 Hf–O bond opened and 1 Hf–O bond formed.", "energy_from_the_same_zero_eV": {"r²SCAN+rVV10": -3.08, "rev-vdW-DF2": -2.47, "RPBE-D3": -2.39, "HSE06-D3": -3.37, "ωB97M-V": -3.24}}, "in_r²SCAN+rVV10": {"geometry": {"about": "A bond here is a distance within 0.4 Å of the sum of two covalent radii, or 0.3 Å with H.", "binding": "1 of its C is bonded to 1 Hf of the surface. It donates 1 hydrogen bond. Within the slab 1 Hf–O bond opened and 1 Hf–O bond formed.", "bonds_to_the_surface": {"adsorbate C (which had bonds to 3 H and 1 Si) to surface Hf (which had bonds to 5 O)": {"ang": [2.55], "bond_index_ICOBI": [0.22]}}, "hydrogen_bonds_ang": [{"adsorbate N–H···O": 1.87}], "height_of_its_lowest_C_over_the_outermost_O_ang": 1.19, "its_most_changed_bonds_free_and_adsorbed_ang": {"Si–C": [[1.869, 1.929], [1.871, 1.852], [1.872, 1.861], [1.871, 1.875]], "N–H": [[1.01, 1.026]], "Si–N": [[1.732, 1.745], [1.732, 1.722]]}, "largest_move_in_the_slab_but_for_H_ang": {"O": 1.81}, "shortest_distance_to_its_periodic_images_ang": 4.08}, "parts_of_the_energy_eV": {"straining_the_slab": 0.32, "straining_the_adsorbate": 0.25, "between_its_periodic_images_without_the_slab": -0.02, "joining_the_two_in_those_shapes": -2.13}, "rVV10's_term_within_the_whole_eV": -0.67, "bader_charges_e": {"net_on_the_adsorbate's_atoms": 0.06, "at_its_closest_bonds_before_and_after": {"adsorbate C (which had bonds to 3 H and 1 Si)": [-0.73, -0.79], "surface Hf (which had bonds to 5 O)": [2.65, 2.58]}}, "dipole_of_the_free_adsorbate_debye": 0.47, "shift_of_the_vacuum_level_on_adsorption_eV": -0.74, "other_relaxed_structures": [{"binding": "1 of its C is bonded to 1 Hf of the surface. It donates 1 hydrogen bond. Within the slab 1 Hf–O bond opened and 1 Hf–O bond formed.", "closest_bonds": ["adsorbate C (which had bonds to 3 H and 1 Si) to surface Hf (which had bonds to 5 O), 2.51 Å"], "energy_from_the_same_zero_eV": -1.54}, {"binding": "Its N is bonded to 1 Hf of the surface.", "closest_bonds": ["adsorbate N (which had bonds to 1 H and 2 Si) to surface Hf (which had bonds to 5 O), 2.48 Å"], "energy_from_the_same_zero_eV": -1.16}], "structure": {"about": "In Å, from the slab's nearest atom, with z along the outward normal.", "cell_ang": [[10.179, 0.0, 0.0], [0.0, 10.368, 0.0], [0.0, 0.0, 34.0]], "adsorbate": ["Si 1.77 -1.44 3.04", "C 3.51 -2.10 3.08", "H 3.93 -2.10 2.07", "H 4.16 -1.49 3.71", "H 3.54 -3.12 3.47", "C 1.13 -1.27 4.79", "H 1.77 -0.62 5.39", "H 1.09 -2.24 5.29", "H 0.12 -0.85 4.81", "C 0.62 -2.56 2.08", "H 1.10 -2.93 1.17", "H -0.33 -2.07 1.83", "H 0.37 -3.47 2.64", "C 1.91 2.74 1.09", "Si 2.40 1.62 2.59", "C 1.58 2.45 4.05", "C 4.23 1.53 2.86", "N 1.73 0.08 2.19", "H 2.63 3.56 1.04", "H 0.88 3.07 1.32", "H 1.97 2.08 0.21", "H 0.50 2.49 3.94", "H 1.80 1.90 4.97", "H 1.95 3.47 4.18", "H 4.67 2.52 2.85", "H 4.73 0.92 2.10", "H 4.42 1.08 3.84", "H 0.87 0.17 1.65"], "nearest_atoms_of_the_slab": ["O 0.00 0.00 0.00", "O 2.88 -2.51 -0.32", "Hf 1.05 4.09 -0.90", "O 4.71 2.58 -0.07", "O 5.37 -0.35 -0.02", "O 0.54 2.40 -1.92", "O 2.62 0.17 -1.44", "Hf 1.35 -1.23 -0.85", "O -0.09 5.25 0.08", "O -2.19 -2.58 -0.14", "O 2.53 5.15 -1.54", "Hf 4.48 1.03 -1.21", "O 0.49 -2.80 -1.97", "O 5.21 5.36 0.03", "Hf -1.16 -3.90 -1.13", "O 3.36 2.08 -2.86", "Hf -1.08 1.28 -1.15", "O -2.26 2.62 -0.33", "Hf 4.04 -3.91 -1.11", "Hf 1.82 0.86 -3.39"]}}, "orbital_levels_from_the_vacuum_eV": {"about": "A thin slab's edges differ from a thick crystal's, and may be those of either face. An empty level within 1.2 eV of the vacuum is left out.", "r²SCAN+rVV10": {"clean_slab_over_the_whole_zone": {"highest_filled": -7.39, "lowest_empty": -3.16}, "free_adsorbate": {"highest_filled": -5.75}, "with_the_adsorbate_on_the_mesh": {"highest_filled": -6.15, "lowest_empty": -2.41, "shares_of_those_on_the_adsorbate": [0.94, 0.0]}}, "HSE06": {"clean_slab_over_the_whole_zone": {"highest_filled": -8.09, "lowest_empty": -2.76}, "free_adsorbate": {"highest_filled": -6.41}, "with_the_adsorbate_on_the_mesh": {"highest_filled": -6.77, "lowest_empty": -2.06, "shares_of_those_on_the_adsorbate": [0.95, 0.0]}}}, "runs_below": "They are those on the slab with its adsorbate, and any that ran out of memory. The references' had like inputs, and are left out with their warnings. The first steps were stopped after six on purpose, which the DFT code can call a failure.", "run_times": ["run in the DFT code that needed more memory, 3 runs: 43 to 2,144 s each on 8 vCPUs (AMD EPYC, Intel Xeon).", "relaxations with a learned potential, and not DFT (124 atoms): 33 s on one shared H100.", "search for poses with the learned potential PET-MAD-S 1.6.0 and D3 (124 atoms): 1,778 s on 16 vCPUs (AMD EPYC).", "r²SCAN+rVV10 first steps from several poses in the DFT code, 3 runs (124 atoms): 607 to 980 s each on 8 vCPUs (Intel Xeon).", "r²SCAN+rVV10 relaxation, 5 runs (124 atoms): 50 to 1,396 s each on 8 vCPUs (AMD EPYC, Intel Xeon).", "r²SCAN+rVV10 single point, 4 runs (124 atoms): 211 to 521 s each on 8 vCPUs (AMD EPYC, Intel Xeon).", "rev-vdW-DF2 and RPBE single points, 2 runs (124 atoms): 74 to 93 s each on 8 vCPUs (AMD EPYC, Intel Xeon).", "HSE06 single point, 2 runs (124 atoms): 546 to 982 s each on 8 vCPUs (AMD EPYC, Intel Xeon).", "ωB97M-V single point, 2 runs (124 atoms): 1,251 to 1,281 s each on 16 vCPUs (AMD EPYC)."]}